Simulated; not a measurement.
{"formula": "Zr2O", "space_group": "Pnnm", "property": "optical response and colour of a metal", "method": {"name": "r²SCAN", "program": "dft", "known_error": "In our tests on 21 metals, its reflectance near 633 nm missed the measured one by 4 percentage points in the median, but by 19 to 28 in copper, TiN and AuAl₂, and in an earlier test by 38 in VN."}, "notes": ["The spectrum is that of independent particles, without local fields or spin–orbit coupling. The free electrons' damping isn't calculated, but taken as 0.1 eV. The transitions between bands are smeared by 0.1 eV, and their lifetimes, which would smooth peaks and dips, are left out.", "A reflectance is a flat surface's at normal incidence, and the colour is that of its mirror reflection in daylight. They and ε are means over polarisations. The film is free-standing and has that mean ε, and the sunlight is AM1.5G. The sphere is far smaller than the wavelength, and a value for a range is a mean over photon energy. The dip is the lowest clear local minimum from 390 to 750 nm, and its place is only rough.", "The lowest plasmon is taken as the first energy at which ε₁ rises through zero with an ε₂ under 2, or under 5 if that zero is sharp. The strongest peak of energy loss can lie far higher. Over 8 eV ε₁ often grazes zero, so the plasmon can be many eV wide, and another zero could have counted. Its energy hasn't been tested against measurement."], "values": {"unscreened_plasma_energy_of_free_electrons_eV": 3.17, "least_unscreened_plasma_energy_over_polarisations_eV": 2.6, "polarisation_of_plasmon_and_onset": "along a", "lowest_plasmon_eV": 15.56, "interband_onset_eV": null, "reflectance_percent": {"450 nm": 43, "550 nm": 45, "633 nm": 46, "650 nm": 47}, "permittivity_at_633_nm": {"ε1": 3.8, "ε2": 15}, "dip_in_reflectance": {"wavelength_nm": 450, "reflectance_percent": 43}, "interband_ε2": {"0.5 eV": 41, "0.75 eV": 34, "1 eV": 27, "1.25 eV": 21, "1.5 eV": 17, "2 eV": 15, "3 eV": 13, "5 eV": 8.9}, "colour_CIELAB": {"L*": 73, "a*": 1, "b*": 2, "C*": 2}, "sunlight_absorbed_by_an_opaque_piece_percent": 49, "daylight_through_a_10_nm_film_percent": 30, "width_of_hyperbolic_range_eV": 0.0, "absorption_of_a_small_sphere_in_water_um2_per_um3": {"400 to 700 nm": 14, "700 to 1350 nm": 5.6}, "mean_interband_ε2_from_800_to_2500_nm": 27}, "structure": {"cell": {"a": 5.165, "b": 5.74, "c": 3.214}, "sites": [["Zr", "4g", 0.2411, 0.3377, 0], ["O", "2a", 0, 0, 0]], "relaxed_in": "r²SCAN", "starting_structure": "a calculated one from the Open Quantum Materials Database"}, "ground_state": {"method": "r²SCAN", "program": "dft", "energy_above_hull_meV_per_atom": 24, "magnetic_order": "none"}, "notes_on_the_results": {"notes": ["The free electrons' plasma energy is 3.17 eV (3.8 along a, 3.0 along b and 2.6 along c). The plasmon is given for light polarised along a, where the crystal conducts best. That polarisation's ε₁ first rises through zero at 1.97 eV, but with an ε₂ of 13 that is too damped to count as a plasmon. The lowest zero that is sharp, or has little loss, is the plasmon at 15.56 eV.", "For light polarised along a, the ε₂ of the transitions between bands is already over 1 at 0.3 eV, the lowest energy that is looked at, so no onset is given. A clear window, in which it stays under 1 just above the plasmon, is looked for only where the plasmon lies under 5 eV.", "At 633 nm, by axis, ε is −0.10 + 13i along a, 4.5 + 15i along b and 7.0 + 17i along c. Depending on the polarisation, it reflects 47% along a, 45% along b and 47% along c, a contrast of 2 points.", "The absorption of a small sphere of it in water has no strong, clear peak between 0.5 and 5 eV, but rises to 61 μm² per μm³ by 5 eV. The sphere's plasmon needs ε₁ near −3.5 and a small ε₂.", "From 0.50 eV to 1.96 eV, ε₁ is negative for one polarisation and positive for another, and that is the widest of several such stretches. But to count as hyperbolic it has to be larger in size than ε₂ in both, and no such range is 0.05 eV wide. Within that stretch it comes nearest at 1.20 eV, where ε is −15 + 28i along a, 3.4 + 24i along b and 15 + 14i along c.", "The remaining notes are on the crystal's structure and ground state.", "The crystal lies 24 meV per atom above another structure of this formula, one from OQMD in space group P-31m."]}, "run_times": {"this_property": ["r²SCAN single point with independent-particle optics (6 atoms, 600 k-points, 50 empty bands): 15 min on 4 vCPUs (AMD EPYC)."]}}